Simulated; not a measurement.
{"formula": "GdP7", "space_group": "P2_1/c", "property": "electric field gradients and quadrupole couplings", "method": {"name": "r²SCAN", "program": "dft", "known_error": "In our tests on 74 crystals, none a known magnet or with a U, 83 quadrupole couplings lay typically 10% from the measured ones, but small ones can be far off, and in four salts with nearly degenerate d orbitals Fe's Mössbauer splittings were mostly 1.6 to 3 times too large."}, "notes": ["The gradients are for atoms at rest. Vzz is the tensor's principal value of largest size. A coupling is the size of eQVzz/h, for the isotope's tabulated quadrupole moment Q (Stone, IAEA, INDC(NDS)-0833, 2021). A site's number counts its element's sites in the structure's order.", "Spin–orbit coupling is left out, which can move the gradients at and beside Gd. In our tests it moved some heavy elements' by next to nothing, and Bi's in Bi₂Se₃ by over half.", "The gradient at Gd is less sure than the known error says: in our tests on three metals, Gd's was 0.4 to 1.6 times the measured one.", "The gradients are those of the magnetic state, whose order, uneven filling of the orbitals or slight distortion can give a site a gradient or an asymmetry that the structure's symmetry forbids. Where it makes a site's atoms differ, the largest is given. An NQR line leaves out the hyperfine field of that order, which would split it.", "The remaining notes are on the crystal's structure and ground state.", "r²SCAN can choose the wrong magnetic order, or give one to a crystal that really has none."], "caution": "Some of these results are doubtful; see the notes after them.", "values": {"sites": {"Gd": {"Vzz_1e21_V_per_m2": 8.01, "asymmetry": 0.85, "Vzz_axis": "at 78° to its shortest bond (to P)", "isotope": "155Gd", "quadrupole_coupling_size_MHz": 246, "highest_NQR_line_MHz": 137}, "P1": {"Vzz_1e21_V_per_m2": -7.45, "asymmetry": 0.15}, "P2": {"Vzz_1e21_V_per_m2": -11.7, "asymmetry": 0.54}, "P3": {"Vzz_1e21_V_per_m2": -7.82, "asymmetry": 0.16}, "P4": {"Vzz_1e21_V_per_m2": -9.69, "asymmetry": 0.76}, "P5": {"Vzz_1e21_V_per_m2": -7.21, "asymmetry": 0.23}, "P6": {"Vzz_1e21_V_per_m2": -11.2, "asymmetry": 0.64}, "P7": {"Vzz_1e21_V_per_m2": -7.69, "asymmetry": 0.18}}}, "structure": {"cell": {"a": 6.832, "b": 11.576, "c": 10.103, "beta": 128.95}, "sites": [["Gd", "4e", 0.1114, 0.1521, 0.2162], ["P", "4e", 0.1647, 0.0128, 0.5056], ["P", "4e", 0.2564, 0.5971, 0.6724], ["P", "4e", 0.284, 0.7201, 0.2502], ["P", "4e", 0.3042, 0.6622, 0.0493], ["P", "4e", 0.3078, 0.0325, 0.909], ["P", "4e", 0.3079, 0.1906, 0.0279], ["P", "4e", 0.3613, 0.1151, 0.7379]], "relaxed_in": "r²SCAN", "starting_structure": "a guess, made by putting other elements into another crystal's structure, and relaxing or resizing it with learned potentials"}, "ground_state": {"method": "r²SCAN", "program": "dft", "energy_above_hull_meV_per_atom": 33, "magnetic_order": "antiferromagnetic", "kind_of_order_is_decided_in_this_method": false}, "notes_on_the_results": {"notes": ["Where the asymmetry is near 1, Vzz's sign and axis say little.", "The remaining notes are on the crystal's structure and ground state.", "The magnetic order is undecided, since the lowest states are too close to rank with confidence.", "At its size, the gap in r²SCAN is typically 20 to 40% too narrow, by our tests, and can be under half the real one."]}, "run_times": {"this_property": ["r²SCAN single point with electric field gradients (32 atoms, 72 k-points, spin-polarised): 95 s on 16 vCPUs (Intel Xeon)."]}}